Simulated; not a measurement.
{"series": "Capture at the (0/-1) level of Nb on a cation's site, in several hosts", "what_changes": "the host", "about": "These values are gathered from the members' own records, and the series may have further members that aren't given here. A pair of members is compared in the methods that have both. The methods disagree on it if two put it in opposite orders, each by more than any stated margin, and it's otherwise too close to tell if one is within that margin. Signs are counted likewise. A percentage is null where the mean size is within the margin. Agreement between methods doesn't show that they're right.", "quantities": [{"quantity": "the level above the valence band, in eV", "methods_and_checks": ["DFT, in supercells of 120 to 224 sites, with the screened hybrid HSE06, r²SCAN with 1/ε∞ of exact exchange (DD-r²SCAN), the middle-range hybrid HISS and plain r²SCAN. Each has its own band edges and its own curves, along the line between the two charges' minima. A small v is a vacancy. HSE06's levels passed their lab check, missing 55 measured ones, mostly in Si, Ge and GaN, by 0.13 eV on average (10% of the gap), while HISS's and r²SCAN's failed it. HSE06's differences within a host missed by 0.14 eV, nearly their own mean size, its only three in oxides were about 0.4 eV too shallow, and no gate oxide or silicon nitride was checked."], "members": [{"member": "Nb_Ga in zinc-blende GaP", "note": "Its own record has further notes.", "HSE06": 2.15, "DD-r²SCAN": 2.2, "HISS": 2.49, "r²SCAN": 1.81}, {"member": "Nb_Zr in monoclinic ZrO₂", "HSE06": 4.46, "DD-r²SCAN": 4.76, "HISS": 4.98, "r²SCAN": 3.71}, {"member": "Nb_Hf in monoclinic HfO₂", "HSE06": 4.53, "DD-r²SCAN": 4.87, "HISS": 5.04, "r²SCAN": 3.76}, {"member": "Nb_Si in β-Si₃N₄", "HSE06": 3.9, "DD-r²SCAN": 4.39, "HISS": 4.34, "r²SCAN": 3.33}, {"member": "Nb_Si in α-quartz SiO₂", "note": "Its own record has further notes.", "HSE06": 6.74, "DD-r²SCAN": 8.25, "HISS": 7.33, "r²SCAN": 5.9}, {"member": "Nb_Al in α-Al₂O₃", "HSE06": 6.18, "DD-r²SCAN": 7.17, "HISS": 6.85, "r²SCAN": 5.38}], "agreement": {"margin": 0.03, "all methods": {"on_each_member's_sign": {"agree": 6, "disagree": 0}, "on_each_pair's_order": {"agree": 15, "disagree": 0}}, "DD-r²SCAN against HSE06": {"on_each_member's_sign": {"agree": 6, "disagree": 0}, "on_each_pair's_order": {"agree": 15, "disagree": 0}, "mean_difference": 0.613, "mean_absolute_difference_as_percent_of_the_mean_size": 13.2, "mean_absolute_difference_in_changes_between_members_as_percent_of_their_mean_size": 31.9}, "HISS against HSE06": {"on_each_member's_sign": {"agree": 6, "disagree": 0}, "on_each_pair's_order": {"agree": 15, "disagree": 0}, "mean_difference": 0.512, "mean_absolute_difference_as_percent_of_the_mean_size": 11.0, "mean_absolute_difference_in_changes_between_members_as_percent_of_their_mean_size": 7.1}, "r²SCAN against HSE06": {"on_each_member's_sign": {"agree": 6, "disagree": 0}, "on_each_pair's_order": {"agree": 15, "disagree": 0}, "mean_difference": -0.678, "mean_absolute_difference_as_percent_of_the_mean_size": 14.6, "mean_absolute_difference_in_changes_between_members_as_percent_of_their_mean_size": 10.8}}}, {"quantity": "the mean of the two charges' relaxation energies, in eV", "methods_and_checks": ["DFT, in supercells of 120 to 224 sites, with the screened hybrid HSE06, r²SCAN with 1/ε∞ of exact exchange (DD-r²SCAN), the middle-range hybrid HISS and plain r²SCAN. Each has its own band edges and its own curves, along the line between the two charges' minima. A small v is a vacancy. These missed their lab check: 20 in HSE06, mostly in GaN, were too large by 0.17 eV on average (53% of their mean), as an offset and not a factor, though changes within a host were good to 28%."], "members": [{"member": "Nb_Ga in zinc-blende GaP", "note": "Its own record has further notes.", "HSE06": 0.08, "DD-r²SCAN": 0.08, "HISS": 0.09, "r²SCAN": 0.08}, {"member": "Nb_Zr in monoclinic ZrO₂", "note": "r²SCAN's rests on an extended curve.", "HSE06": 0.86, "DD-r²SCAN": 0.91, "HISS": 0.99, "r²SCAN": 0.69}, {"member": "Nb_Hf in monoclinic HfO₂", "HSE06": 0.91, "HISS": 1.01, "r²SCAN": 0.8}, {"member": "Nb_Si in β-Si₃N₄", "HSE06": 0.82, "DD-r²SCAN": 0.85, "HISS": 0.88}, {"member": "Nb_Si in α-quartz SiO₂", "note": "Its own record has further notes. r²SCAN's rests on an extended curve.", "HSE06": 1.29, "DD-r²SCAN": 1.37, "HISS": 1.35, "r²SCAN": 1.25}, {"member": "Nb_Al in α-Al₂O₃", "HSE06": 1.1, "DD-r²SCAN": 1.15, "HISS": 1.15, "r²SCAN": 1.08}]}, {"quantity": "the classical barrier to capturing an electron, in eV, where the level is in the gap and the curves give one under 2.5", "methods_and_checks": ["DFT, in supercells of 120 to 224 sites, with the screened hybrid HSE06, r²SCAN with 1/ε∞ of exact exchange (DD-r²SCAN), the middle-range hybrid HISS and plain r²SCAN. Each has its own band edges and its own curves, along the line between the two charges' minima. A small v is a vacancy. These missed their lab check: half of 16 in HSE06 were 0.12 to 2.3 eV where the measured activation energy is under 0.09, so a high one doesn't show that the real capture is slow."], "members": [{"member": "Nb_Ga in zinc-blende GaP", "note": "Its own record has further notes. HSE06's and DD-r²SCAN's rest on an extended curve.", "HSE06": 0.0, "DD-r²SCAN": 0.01, "HISS": 0.0, "r²SCAN": 0.01}, {"member": "Nb_Zr in monoclinic ZrO₂", "note": "DD-r²SCAN's, HISS's and r²SCAN's rest on an extended curve.", "HSE06": 0.0, "DD-r²SCAN": 0.04, "HISS": 0.01, "r²SCAN": 0.02}, {"member": "Nb_Hf in monoclinic HfO₂", "note": "r²SCAN's rests on an extended curve.", "HSE06": 0.03, "HISS": 0.07, "r²SCAN": 0.0}, {"member": "Nb_Si in β-Si₃N₄", "note": "HSE06's, DD-r²SCAN's, HISS's and r²SCAN's rest on an extended curve."}, {"member": "Nb_Si in α-quartz SiO₂", "note": "Its own record has further notes. r²SCAN's rests on an extended curve.", "HSE06": 0.01, "HISS": 0.02, "r²SCAN": 0.06}, {"member": "Nb_Al in α-Al₂O₃"}]}]}